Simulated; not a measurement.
{"material": "amorphous La₆₃Si₂₈Hf₉ oxide", "family": "amorphous high-κ oxides", "design": {"base": "La", "second": "Si", "second_percent": 28, "third": "Hf", "third_percent": 9, "fourth": null, "fourth_percent": 0, "nitrogen": 0}, "nominal_atomic_percent": {"Hf": 3.35, "La": 23.46, "O": 62.76, "Si": 10.43}, "method": "One cell of this glass, which learned potentials quenched from the melt and DFT then relaxed. One cell's values scatter about the glass's. Springs kept the hot anions from pairing. So fast a quench leaves more disorder than a real glass has, and the composition may really crystallise or unmix. VASP then calculated the cells in r²SCAN+rVV10 at one k-point, without spin. A cell counts as relaxed if no force is over 0.15 eV/Å. A learned potential proposes how the ions follow a strain or a field, and directions in which it slides are pinned. That can leave one cell's modulus a fifth too high. The moduli are Voigt's averages, an upper bound. Neighbours are counted within 1.32 times the cation's usual distance to its three nearest anions, and their means are over the cations. The mean bond length averages each kind of bond's median. The formation energy is from the elements' crystals and molecules, whose runs had their own cutoff and k-meshes, with no correction. The electrons' responses are plain r²SCAN's. The spectrum is of independent electrons on a finer mesh, with the empty bands raised by HSE06's shift. Tauc's line is fitted where α is 30,000 to 200,000 per cm, and no gap is given where it ends well below the cells' lowest transitions. The index is at 633 nm, from ε∞ in a finite field, with that spectrum's dispersion.", "check_against_measurements": {"summary": "Against measurements on dense films and bulk glasses of oxides and oxynitrides, this method's mean error, and its root-mean-square error in a change, were: density 1% low and 5% (45 cases); Young's modulus 18% low and 21% (29 cases); index 1% high and 3% (34 cases); dielectric constant κ 3% low and 37% (76 cases); Tauc gap 13% low and 23% (31 cases, and 1 with no value). Over amorphous materials of all sorts, they were 1% high and 2% for 50 bond lengths, and 1% high and 13% for 53 coordination numbers. No formation energy or thermal conductivity was compared.", "properties": {"density": {"bar": "met", "least_change_taken_as_resolved": "12%"}, "Young's modulus": {"bar": "missed, with an error in a change of 21% (23% among films), against a bar of 11% and 64% for predicting no change", "least_change_taken_as_resolved": "26%"}, "refractive index": {"bar": "missed, with an error in a change of 4.1% among films, against a bar of 3.5% and 19% for predicting no change", "least_change_taken_as_resolved": "7%"}, "dielectric constant κ": {"bar": "missed, with an error in a change of 37% (45% among films), against a bar of 15% and 90% for predicting no change", "least_change_taken_as_resolved": "57%"}, "Tauc gap": {"bar": "missed, with an error in a change of 23%, against a bar of 9% and 39% for predicting no change", "least_change_taken_as_resolved": "26%"}, "mean bond length": {"bar": "missed, with an error in a change of 2.7% among films, against a bar of 2% and 22% for predicting no change", "least_change_taken_as_resolved": "4%"}, "mean coordination number": {"bar": "missed, with an error in a change of 13% (15% among films), against a bar of 10% and 69% for predicting no change", "least_change_taken_as_resolved": "17%"}}}, "known_limit": "In the comparison with measurements, five of nine films with much La or Zr had a calculated κ of 1.6 to 1.8 times the measured one, though two of LaLuO₃ had a third too little. So a rise in κ that comes from adding either may not be real.", "atoms_in_the_cell": {"Hf": 4, "La": 24, "O": 64, "Si": 10}, "density_g_per_cm3": 5.612, "youngs_modulus_gpa": 92.659, "mean_coordination": 6.132, "mean_bond_length_angstrom": 2.305, "formation_energy_ev_per_atom": -3.584, "static_dielectric_constant": 16.447, "refractive_index": 1.913, "tauc_gap_ev": 5.598, "bulk_modulus_gpa": 69.647, "shear_modulus_gpa": 36.244, "electronic_dielectric_constant": 3.567, "hse06_gap_between_levels_at_gamma_ev": 5.205, "failures": [], "structure_from_the_learned_potential": {"cubic_cell_side_angstrom": 11.671, "positions_angstrom": {"Hf": [[2.977, 0.715, 3.647], [3.723, 3.727, 4.293], [5.268, 6.652, 5.441], [10.023, 10.271, 11.504]], "La": [[11.496, 1.546, 10.528], [10.347, 10.835, 7.837], [1.499, 7.241, 1.15], [2.676, 3.023, 0.999], [9.24, 7.729, 2.783], [5.942, 9.434, 3.808], [8.387, 7.74, 6.798], [2.4, 9.824, 5.599], [4.063, 7.509, 10.153], [9.626, 3.536, 7.89], [8.17, 4.829, 4.833], [11.571, 6.816, 8.553], [3.107, 4.108, 8.536], [5.215, 1.438, 6.573], [6.514, 10.716, 9.779], [9.02, 3.53, 1.22], [1.946, 10.054, 9.378], [0.224, 4.412, 3.327], [5.368, 6.0, 2.007], [3.596, 10.677, 0.94], [11.419, 11.271, 2.873], [6.278, 1.322, 2.537], [1.415, 1.461, 6.6], [6.104, 3.751, 10.563]], "O": [[6.878, 1.493, 9.559], [2.068, 0.762, 10.841], [10.17, 7.813, 5.041], [7.035, 4.632, 0.844], [0.323, 6.233, 11.057], [6.905, 0.002, 4.634], [4.082, 2.487, 10.648], [1.159, 0.314, 4.626], [3.824, 10.484, 3.495], [1.104, 7.344, 5.775], [7.595, 4.499, 8.911], [5.804, 10.951, 7.527], [8.867, 11.632, 10.095], [5.437, 4.898, 4.5], [1.539, 4.973, 1.685], [4.291, 11.439, 10.212], [3.739, 6.804, 0.682], [5.641, 8.668, 6.097], [0.538, 9.31, 4.19], [8.608, 10.3, 6.272], [4.743, 1.937, 4.265], [4.502, 5.338, 9.915], [3.08, 1.456, 8.464], [4.287, 3.991, 2.267], [9.487, 5.253, 2.866], [4.562, 7.515, 3.794], [3.54, 6.383, 6.52], [8.198, 2.615, 3.522], [1.774, 0.051, 2.06], [0.13, 6.899, 3.253], [5.326, 3.535, 8.012], [10.493, 0.258, 0.678], [5.508, 9.107, 11.428], [6.492, 5.818, 6.924], [9.988, 8.549, 8.25], [10.684, 2.165, 2.936], [3.629, 9.424, 7.675], [4.139, 1.144, 1.811], [9.549, 0.552, 4.712], [5.971, 8.645, 8.685], [10.984, 4.595, 9.436], [1.288, 5.19, 7.233], [1.842, 7.774, 9.062], [9.435, 5.644, 6.809], [9.238, 2.578, 10.374], [3.26, 3.104, 6.213], [7.424, 3.325, 6.566], [3.382, 0.258, 5.786], [2.378, 9.116, 11.481], [8.605, 9.968, 3.622], [10.112, 3.124, 5.33], [11.189, 3.705, 0.316], [1.548, 3.783, 10.455], [6.925, 8.107, 1.864], [11.161, 1.511, 8.191], [7.581, 1.561, 0.402], [2.178, 2.665, 3.436], [10.668, 9.103, 1.302], [8.052, 9.605, 11.627], [0.931, 10.746, 7.259], [2.166, 5.175, 4.648], [6.2, 10.632, 1.669], [11.35, 10.541, 10.029], [7.302, 7.086, 4.582]], "Si": [[3.434, 1.145, 10.021], [6.663, 4.344, 7.598], [8.164, 1.395, 10.542], [6.71, 9.321, 0.818], [2.04, 5.978, 6.044], [0.04, 7.829, 4.574], [5.223, 9.431, 7.469], [0.194, 4.636, 10.823], [9.63, 2.117, 4.161], [8.39, 11.022, 4.84]]}}, "structure_relaxed_by_dft": {"cubic_cell_side_angstrom": 11.656, "positions_angstrom": {"Hf": [[2.966, 0.696, 3.648], [3.718, 3.716, 4.271], [5.258, 6.646, 5.434], [10.007, 10.27, 11.491]], "La": [[11.479, 1.541, 10.523], [10.338, 10.829, 7.822], [1.504, 7.234, 1.157], [2.666, 2.998, 0.988], [9.227, 7.717, 2.788], [5.94, 9.42, 3.796], [8.369, 7.741, 6.796], [2.401, 9.8, 5.598], [4.065, 7.511, 10.136], [9.625, 3.54, 7.875], [8.146, 4.818, 4.823], [11.559, 6.795, 8.541], [3.106, 4.101, 8.528], [5.203, 1.447, 6.567], [6.497, 10.717, 9.765], [9.01, 3.53, 1.228], [1.932, 10.038, 9.365], [0.223, 4.399, 3.308], [5.373, 5.986, 2.015], [3.585, 10.654, 0.939], [11.382, 11.252, 2.876], [6.259, 1.318, 2.524], [1.41, 1.459, 6.584], [6.104, 3.751, 10.552]], "O": [[6.862, 1.497, 9.533], [2.067, 0.787, 10.869], [10.163, 7.823, 5.033], [7.033, 4.632, 0.839], [0.308, 6.232, 11.064], [6.887, 0.001, 4.628], [4.09, 2.488, 10.637], [1.154, 0.296, 4.625], [3.823, 10.458, 3.509], [1.106, 7.336, 5.775], [7.589, 4.501, 8.902], [5.78, 10.954, 7.517], [8.852, 11.623, 10.087], [5.428, 4.889, 4.485], [1.545, 4.96, 1.67], [4.272, 11.42, 10.203], [3.756, 6.813, 0.698], [5.618, 8.663, 6.074], [0.576, 9.284, 4.148], [8.576, 10.292, 6.285], [4.732, 1.93, 4.254], [4.5, 5.339, 9.886], [3.047, 1.46, 8.46], [4.301, 3.957, 2.248], [9.461, 5.253, 2.858], [4.551, 7.504, 3.789], [3.544, 6.374, 6.522], [8.184, 2.602, 3.525], [1.766, 0.011, 2.068], [0.13, 6.871, 3.251], [5.317, 3.53, 7.991], [10.466, 0.276, 0.687], [5.498, 9.106, 11.4], [6.497, 5.806, 6.892], [9.998, 8.536, 8.228], [10.676, 2.155, 2.936], [3.627, 9.397, 7.686], [4.112, 1.132, 1.811], [9.543, 0.555, 4.735], [6.005, 8.636, 8.656], [10.978, 4.584, 9.431], [1.285, 5.164, 7.221], [1.844, 7.749, 9.052], [9.417, 5.648, 6.805], [9.225, 2.592, 10.36], [3.252, 3.098, 6.196], [7.421, 3.305, 6.555], [3.369, 0.256, 5.772], [2.372, 9.095, 11.468], [8.618, 9.962, 3.625], [10.121, 3.136, 5.326], [11.184, 3.687, 0.33], [1.559, 3.786, 10.449], [6.918, 8.092, 1.854], [11.149, 1.527, 8.176], [7.55, 1.583, 0.396], [2.158, 2.657, 3.435], [10.652, 9.112, 1.313], [8.046, 9.602, 11.601], [0.929, 10.722, 7.251], [2.17, 5.169, 4.634], [6.193, 10.626, 1.664], [11.341, 10.557, 10.024], [7.296, 7.087, 4.565]], "Si": [[3.423, 1.15, 10.014], [6.66, 4.336, 7.586], [8.149, 1.406, 10.523], [6.704, 9.312, 0.807], [2.042, 5.967, 6.038], [0.049, 7.818, 4.564], [5.222, 9.422, 7.459], [0.198, 4.631, 10.824], [9.625, 2.115, 4.168], [8.377, 11.013, 4.847]]}}, "run_times": ["melt and quench on the learned potential PET-MAD-S 1.6 (with VASP's single points, to correct its pressure), 6 runs (102 atoms): 6,089 to 8,010 s each on 4 vCPUs (AMD EPYC).", "r²SCAN+rVV10 relaxation in VASP, 6 runs (102 atoms): 351 to 4,466 s each on 16 vCPUs (AMD EPYC, Intel Xeon).", "r²SCAN response to a field in VASP, 4 runs (102 atoms): 1,343 to 4,394 s each on 16 vCPUs (AMD EPYC, Intel Xeon).", "r²SCAN+rVV10 force constants in VASP, 4 runs (102 atoms): 823 to 2,048 s each on 16 vCPUs (AMD EPYC, Intel Xeon).", "r²SCAN+rVV10 elastic constants in VASP, 6 runs (102 atoms): 1,214 to 5,939 s each on 16 vCPUs (AMD EPYC, Intel Xeon).", "HSE06 levels in VASP, 4 runs (102 atoms): 316 to 604 s each on 16 vCPUs (AMD EPYC, Intel Xeon).", "r²SCAN optical spectrum in VASP, 4 runs (102 atoms): 1,256 to 1,611 s each on 16 vCPUs (AMD EPYC, Intel Xeon)."]}